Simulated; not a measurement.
{"formula": "BaCaMgSbP", "space_group": "Cmc2_1", "property": "band gap under pressure", "method": {"name": "r²SCAN+rVV10, from cells of slightly less and more volume with the shape and atoms relaxed, at 0 K", "program": "dft", "known_error": "In our tests of r²SCAN on nine mostly stiff crystals without moments, the gap's dE/d ln V was on average 1.0 eV from the measured one and its dE/dP 7 meV per GPa, though a soft crystal's error per GPa can be many times that."}, "notes": ["The slopes leave out spin–orbit coupling, which can change them.", "The remaining notes are on the crystal's structure and ground state.", "Without spin–orbit coupling, a narrow gap in r²SCAN+rVV10 of a compound of Sb, Te, Hg or Tl can be too wide as well as too narrow."], "values": {"gap_slope_with_pressure_meV_per_GPa": -28.5, "gap_slope_with_log_volume_eV": 1.15, "least_direct_gap_slope_with_log_volume_eV": 2.71, "hydrostatic_bulk_modulus_GPa": 40.3}, "structure": {"cell": {"a": 4.514, "b": 17.364, "c": 7.668}, "sites": [["Ba", "4a", 0, 0.2166, 0], ["Ca", "4a", 0, 0.0333, 0.3654], ["Mg", "4a", 0, 0.4073, 0.1951], ["Sb", "4a", 0, 0.4344, 0.5741], ["P", "4a", 0, 0.1574, 0.6087]], "relaxed_in": "r²SCAN+rVV10", "starting_structure": "a calculated one from the Open Quantum Materials Database"}, "ground_state": {"method": "r²SCAN+rVV10", "program": "dft", "energy_above_hull_meV_per_atom": 21, "band_gap_eV": 1.03, "band_gap_with_spin_orbit_eV": 0.95, "magnetic_order": "none"}, "notes_on_the_results": {"notes": ["With 2% less and more volume (steps of 0.02 in ln V), and the shape and atoms relaxed, the pressure changes by +0.83 and −0.78 GPa, which is a bulk modulus of 40.3 GPa. Each 1% of volume changes a by 0.17%, b by 0.36% and c by 0.47%.", "The r²SCAN+rVV10 gap changes by −25 meV when squeezed and by +22 meV when stretched, so dE/d ln V is 1.15 eV and dE/dP is −28.5 meV per GPa.", "The least direct gap changes by −56 meV when squeezed and by +52 meV when stretched, so its dE/d ln V is 2.71 eV and its dE/dP is −67.3 meV per GPa."]}, "run_times": {"this_property": ["r²SCAN+rVV10 relaxation in a fixed cell, 6 runs (10 atoms, 160 k-points): from 10 s (1 step) to 27 s (4 steps) on 16 vCPUs (AMD EPYC), summing to 2.1 min.", "r²SCAN+rVV10 single point with band energies, 3 runs (10 atoms, bands at 30 k-points): from 23 s (45 k-points) to 24 s (36 k-points) on 4 vCPUs (AMD EPYC), summing to 71 s.", "Together these used 39 vCPU-minutes."]}}